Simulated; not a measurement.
{"material": "amorphous Bi₄₆W₄₀Te₁₄ oxide", "nominal_atomic_percent": {"Bi": 14.51, "O": 68.45, "Te": 4.42, "W": 12.62}, "how_its_cells_were_made": "The learned potential PET-MAD-S 1.6 cooled 6 melts of about 99 atoms (starting temperature 3900 to 4300 K) at 86 to 94 K/ps, with its pressure corrected to DFT's, to 45% of their starting temperature, and then to 300 K in a few ps. VASP, in r²SCAN+rVV10 without spin, then relaxed each glass's atoms and volume at 0 K. Springs kept the hot anions from pairing. So fast a quench leaves more disorder than a real glass has, and the composition may really crystallise or unmix.", "cell": "Number 2 of 6. One cell's values scatter about the glass's.", "atoms_in_the_cell": {"Bi": 14, "O": 67, "Te": 5, "W": 12}, "structure": {"method": "A learned potential's quench, last relaxed in r²SCAN+rVV10 by our DFT code.", "cubic_cell_side_angstrom": 11.828, "positions_angstrom": {"Bi": [[0.47, 8.94, 1.29], [6.68, 9.72, 9.62], [4.61, 3.31, 1.28], [1.37, 9.71, 8.96], [4.4, 7.57, 11.17], [0.98, 6.59, 10.23], [10.11, 3.9, 9.25], [6.78, 5.78, 9.66], [10.5, 7.1, 5.15], [4.1, 6.69, 3.81], [8.79, 9.1, 2.87], [11.3, 1.14, 1.24], [5.51, 11.3, 1.05], [0.6, 0.99, 6.63]], "O": [[9.94, 0.59, 11.23], [2.85, 5.86, 11.67], [2.67, 9.03, 7.11], [3.43, 9.2, 4.64], [2.24, 0.63, 5.2], [0.81, 4.82, 2.67], [7.57, 11.61, 0.11], [6.66, 7.8, 10.44], [8.32, 7.94, 4.72], [3.57, 5.01, 2.48], [7.28, 2.75, 5.29], [11.73, 7.86, 8.67], [4.07, 11.55, 3.61], [10.49, 6.49, 10.55], [5.47, 7.11, 2.15], [5.78, 5.73, 4.91], [10.33, 11.56, 2.57], [8.74, 10.63, 4.49], [0.83, 7.86, 5.37], [10.76, 0.4, 5.44], [2.26, 5.77, 7.82], [10.63, 8.21, 3.4], [8.19, 2.39, 10.31], [10.54, 4.92, 4.25], [11.38, 11.12, 9.06], [0.61, 11.06, 0.52], [11.48, 4.9, 7.88], [1.2, 1.41, 11.21], [2.13, 3.58, 0.79], [6.42, 4.25, 7.59], [6.44, 2.08, 0.7], [0.76, 10.5, 6.5], [8.18, 6.81, 2.28], [0.04, 3.02, 5.83], [1.96, 3.03, 7.62], [1.86, 0.78, 2.2], [2.83, 7.95, 9.4], [5.43, 9.94, 11.31], [9.7, 8.37, 7.04], [5.77, 10.92, 5.68], [1.95, 2.87, 3.9], [4.36, 2.15, 3.01], [8.14, 5.89, 11.8], [1.36, 5.06, 5.3], [6.73, 7.33, 7.24], [9.12, 3.3, 7.38], [5.67, 5.68, 11.75], [1.04, 8.6, 11.08], [9.08, 8.98, 9.65], [10.92, 1.92, 8.88], [6.54, 4.45, 2.23], [4.97, 9.17, 8.48], [3.22, 10.37, 1.05], [11.21, 2.43, 3.26], [0.3, 3.97, 10.58], [6.17, 10.05, 2.87], [8.24, 5.58, 5.7], [9.16, 2.18, 1.29], [3.73, 1.1, 0.24], [2.36, 7.26, 2.25], [2.68, 11.07, 10.28], [4.73, 6.42, 9.33], [8.91, 6.21, 8.55], [10.13, 8.28, 0.73], [0.46, 6.39, 0.67], [5.71, 8.3, 4.81], [1.09, 10.07, 3.78]], "Te": [[9.94, 0.36, 9.34], [3.96, 7.71, 7.83], [10.0, 6.39, 0.58], [9.45, 0.47, 4.13], [1.91, 3.08, 10.78]], "W": [[6.91, 7.05, 5.53], [2.41, 11.64, 0.1], [7.73, 3.95, 6.45], [2.79, 1.34, 3.59], [1.25, 4.55, 7.06], [5.04, 10.19, 4.33], [0.08, 3.81, 4.13], [6.78, 5.99, 1.45], [8.04, 1.57, 0.06], [1.61, 9.44, 5.31], [2.0, 5.64, 1.5], [9.87, 7.75, 8.68]]}}, "density": {"method": "The volume that VASP's r²SCAN+rVV10 gave after the learned potential's quench.", "known_error": "It was 4% from the measured density (root mean square) in 45 oxide glasses and dense films.", "g_per_cm3": 6.87}, "thermal_conductivity": {"method": "Calculated by the harmonic theory of Allen and Feldman, in r²SCAN+rVV10 without spin, by our plane-wave PAW DFT code. That relaxed the cell's atoms again at its volume, to 0.003 eV/Å, and found its force constants by perturbation theory, at 500 eV and Γ. They were interpolated to 4×4×4 wavevectors, with the long-ranged forces of the Born charges. A mode's diffusivity sums its couplings to the others by the heat flux, and we gave that sum's delta function a Gaussian's standard deviation of 0.94 meV, which is four spacings of the lower half of the modes. The modes have Bose–Einstein statistics, and the structure is frozen at every temperature. Anharmonicity, the long free paths of sound waves, any electrons' heat and a film's interfaces are left out.", "known_error": "It usually reads low, and it failed its check on films. For about 55 bulk oxide glasses at room temperature, it gave a median 0.8 of the measured value, and 0.65 to 1.1 for eight in ten. About a quarter of those were measured as diffusivities, which we multiplied by our own heat capacities. For 19 oxide and nitride films the median was 0.8 too, but that range was 0.5 to 1.6, and it predicted the changes between one laboratory's films no better than assuming none. In–Zn and In–Ga–Zn oxides read 0.45 to 0.75, and no oxide of Hf or Zr could be checked. Other temperatures are nearly unchecked, and the cold values can be much lower still, as Si₃N₄'s was at 100 K.", "cautions": ["Some of these results are doubtful; see the notes after them."], "at_300_k_w_per_m_k": 0.45, "along_x_y_and_z_at_300_k_w_per_m_k": [0.537, 0.399, 0.416], "by_temperature_w_per_m_k": {"100 K": 0.268, "150 K": 0.337, "200 K": 0.387, "250 K": 0.423, "300 K": 0.45, "400 K": 0.487, "500 K": 0.508, "600 K": 0.521}, "notes_on_the_results": {"cautions": ["In this cell, some interpolated modes away from Γ are imaginary, and are left out."]}}, "dielectric_response": {"method": "Perturbation theory in r²SCAN+rVV10 by our DFT code, on a shifted 2×2×2 mesh, with the ions' part from the harmonic modes at Γ. One soft mode can dominate that part in a cell.", "known_error": "These weren't themselves checked against measurements. In 356 oxide cells both constants were a median 2% above those of a method in VASP, whose static constant erred by about 25% against measured oxides. That one was 1.6 to 1.8 times too high for five of nine films with much La or Zr, and only 0.4 to 0.6 of the four highest measured constants, those of Nb₂O₅, SrTa₂O₆, LaLuO₃ and a bismuth borate.", "electronic_dielectric_constant": 4.29, "static_dielectric_constant": 39.1, "mean_born_charges_e": {"Bi": 4.54, "O": -2.24, "Te": 3.74, "W": 5.65}}, "run_times": ["r²SCAN+rVV10 relaxation, perturbation theory with a field and Allen–Feldman sums in our DFT code (98 atoms): 764 s on 16 vCPUs (AMD EPYC)."]}